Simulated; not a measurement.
{"formula": "MnC6O2N6H8", "space_group": "C2/m", "property": "relaxed structure and formation energy", "method": {"name": "r²SCAN+rVV10", "program": "dft", "known_error": "On molecular and organic crystals with hydrogen in our tests, none with a Hubbard U, it put 14 formation energies 0.1 eV per atom below their measured enthalpies, and made volumes 5% too small, on average. Its competing phases and elements may have used one too. Put on one zero, their energies agreed within 0.13 meV per atom in nine of ten, but about one magnetic run in fifty ended in another state."}, "notes": ["The hull is built from a list of measured and predicted phases of these elements, in the same method. Most of those were relaxed by a learned potential and then loosely by DFT, which in a few left the potential's cell as it was.", "In our tests the cohesive energies of 22 transition metals missed by 0.4 eV per atom on average, and a compound carries its elements' errors in proportion.", "The formation energy leaves out zero-point energy, which matters with so much hydrogen.", "An organic compound can lie far above the hull and still keep, since its bonds change only over high barriers.", "A label such as C1 counts that element's sites, in the structure's order.", "The formation energy is relative to antiferromagnetic δ-Mn (lower in r²SCAN+rVV10 than its usual form), graphite, O₂ molecules, N₂ molecules and H₂ molecules.", "Its gap is called direct or indirect in the zone of the magnetic cell, which is twice as large as the crystal's primitive cell and folds its bands.", "Without a U, the gap in r²SCAN+rVV10 of a compound with moments on an open d shell can be several times too narrow.", "r²SCAN+rVV10 can choose the wrong magnetic order, or give one to a crystal that really has none."], "values": {"formation_energy_eV_per_atom": -0.183, "energy_above_hull_meV_per_atom": 295, "cohesive_energy_eV_per_atom": 4.66, "band_gap_eV": 3.14, "gap_is_direct": true, "least_direct_gap_eV": 3.14, "density_g_per_cm3": 1.66, "volume_Å3_per_atom": 10.94, "magnetic_order": "antiferromagnetic", "kind_of_order_is_decided_in_this_method": true, "net_moment_μB_per_formula_unit": 0.0, "dimensions_of_bonding": 1, "is_polar": false, "nearest_neighbours_Å": {"O–H": 0.98, "C–H": 1.09, "C–N": 1.17, "Mn–O": 2.16}, "neighbours": {"Mn": "2 O at 2.16 Å and 4 N at 2.18 Å [MnO₂N₄ octahedron]", "C1": "3 H at 1.09 Å and 1 O at 1.43 Å", "C2": "2 N at 1.17 and 1.30 Å (175° apart)", "O": "1 H at 0.98 Å, 1 C at 1.43 Å and 1 Mn at 2.16 Å (C–O–Mn 131°)", "N1": "2 C at 1.30 Å (122° apart)", "N2": "1 C at 1.17 Å and 1 Mn at 2.18 Å (C–N–Mn 157°)", "H1 and H3": "1 C at 1.09 Å", "H2": "1 O at 0.98 Å, facing 1 N at 1.79 Å (O–H···N 172°)"}, "lowest_mixture_of_other_formulas": [{"formula": "C3H6N6", "space_group": "P2_1/c", "share_of_atoms": 0.543, "formation_energy_eV_per_atom": -0.23}, {"formula": "NH4CH2O2N", "space_group": "Ibam", "share_of_atoms": 0.159, "formation_energy_eV_per_atom": -0.731, "structure_is_from": "the Materials Project"}, {"formula": "C", "share_of_atoms": 0.138}, {"formula": "Mn3O4", "space_group": "I4_1/amd", "share_of_atoms": 0.101, "formation_energy_eV_per_atom": -2.125}, {"formula": "NH3", "space_group": "P2_13", "share_of_atoms": 0.058, "formation_energy_eV_per_atom": -0.365, "structure_is_from": "the Materials Project"}], "energy_above_that_mixture_meV_per_atom": 295}, "structure": {"cell": {"a": 12.052, "b": 7.484, "c": 6.427, "beta": 119.76}, "sites": [["Mn", "2a", 0, 0, 0], ["C", "4i", 0.2367, 0, 0.8848], ["C", "8j", 0.0835, 0.3486, 0.3563], ["O", "4i", 0.1918, 0, 0.0532], ["N", "4i", 0.377, 0, 0.5324], ["N", "8j", 0.0536, 0.2063, 0.2729], ["H", "4i", 0.1532, 0, 0.706], ["H", "4i", 0.2632, 0, 0.2182], ["H", "8j", 0.2064, 0.3801, 0.0928]], "relaxed_in": "r²SCAN+rVV10", "before_relaxation": {"source": "a measured one from the Crystallography Open Database", "space_group": "C2/m", "cell": {"a": 12.409, "b": 7.481, "c": 6.528, "beta": 119.98}, "sites": [["Mn", "2a", 0, 0, 0], ["C", "4i", 0.2279, 0, 0.8809], ["C", "8j", 0.0866, 0.3496, 0.361], ["O", "4i", 0.1861, 0, 0.0473], ["N", "4i", 0.3741, 0, 0.5208], ["N", "8j", 0.0571, 0.2117, 0.2713], ["H", "4i", 0.1611, 0, 0.7302], ["H", "4i", 0.2422, 0, 0.1819], ["H", "8j", 0.223, 0.3947, 0.1051]]}}, "measured": ["Measured at 150 K: a = 12.409 Å, b = 7.481 Å, c = 6.528 Å and β = 119.98° (Batten et al., Journal of the Chemical Society, Dalton Transactions, 1999; COD 7027511). The relaxed volume is 4.1% smaller. In the measured cell, the relaxed fractional coordinates put every atom but H within 0.10 Å of its measured place, and every H within 0.25 Å. A measured place of H is often rough, above all where it was found with X-rays, which hardly see H and put it too near the atom that it is bonded to."], "notes_on_the_results": {"notes": ["DFT reaches this structure both by itself and after a learned potential has taken the relaxation's first steps. No distortion of lower symmetry was looked for, except any that an order of spins or orbitals brings, so the crystal may be unstable against one.", "The strongest bonds, judged by their lengths, form chains, and the shortest contact between those is N–H at 1.79 Å. Between atoms other than H it is O–N at 2.76 Å.", "No other structure of this formula was found to lie lower."]}, "run_times": {"relaxation_and_ground_state": ["The learned potential PET-OMat, first guess at the structure, which DFT may not use (23 atoms): 13 s on 4 vCPUs (AMD EPYC).", "r²SCAN+rVV10 single point, 11 runs (spin-polarised): from 6 s (23 atoms, 48 k-points, light settings) to 9 s (46 atoms, 24 k-points, light settings) on 16 vCPUs (AMD EPYC), summing to 82 s.", "r²SCAN+rVV10 relaxation, 6 runs (spin-polarised): from 9 s (23 atoms, 45 k-points, 2 steps) to 30 s (46 atoms, 90 k-points, 2 steps) on 16 vCPUs (AMD EPYC), summing to 1.7 min.", "r²SCAN+rVV10 single point with band energies, 2 runs (46 atoms, 90 k-points, spin-polarised): 37 s (bands at 53 k-points) and 52 s (bands at 107 k-points) on 16 vCPUs (AMD EPYC).", "Together these used 74 vCPU-minutes."]}}